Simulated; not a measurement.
{"formula": "TiSn2O4", "space_group": "P4_2/mbc", "property": "effective masses", "method": {"name": "r²SCAN without spin–orbit coupling or phonons, as the bare bands' conductivity masses, averaged over each edge's carriers at 300 K", "program": "The DFT code and BoltzTraP2 26.3.1", "known_error": "In our tests against HSE06 with spin–orbit coupling, r²SCAN's mean masses were 8% off for the electrons of 12 semiconductors and 13% off for the holes of nine, which were mostly too light."}, "notes": ["A carrier's mass is the harmonic mean over directions.", "The distance to the next band is the least at one k-point, among the states within 0.1 eV of the edge.", "Coordinates of k are in the reciprocal axes of the conventional cell.", "The remaining notes are on the crystal's structure and ground state.", "The gap in r²SCAN is typically 20 to 30% too narrow, by our tests."], "structure": {"cell": {"a": 8.533, "c": 5.923}, "sites": [["Ti", "4d", 0, 0.5, 0.25], ["Sn", "8h", 0.148, 0.1633, 0], ["O", "8g", 0.3366, 0.8366, 0.25], ["O", "8h", 0.0979, 0.6192, 0]], "relaxed_in": "r²SCAN", "starting_structure": "a calculated one from the Materials Project"}, "values": {"electron_mass_mₑ": 2.0, "electron_masses_by_direction_mₑ": {"in the ab plane": 3.6, "along c": 1.1}, "electron_density_of_states_mass_mₑ": 1.9, "effective_density_of_conduction_states_at_300_K_per_cm3": 6.5e+19, "conduction_bottom_at": "Γ", "distance_to_the_next_conduction_band_eV": 0.04, "hole_mass_mₑ": 1.2, "hole_masses_by_direction_mₑ": {"in the ab plane": 1.0, "along c": 1.5}, "hole_density_of_states_mass_mₑ": 2.8, "effective_density_of_valence_states_at_300_K_per_cm3": 1.2e+20, "valence_top_at": "near k = (0.3, 0, 0)", "distance_to_the_next_valence_band_eV": 0.0}, "ground_state": {"method": "r²SCAN", "program": "dft", "energy_above_hull_meV_per_atom": 22, "magnetic_order": "none"}, "run_times": {"this_property": ["r²SCAN single point with band energies, 6 runs (28 atoms, 24 k-points): from 7 s (bands at 24 k-points) to 1.8 min (bands at 320 k-points) on 16 vCPUs, summing to 4.9 min.", "BoltzTraP2, band interpolation and Boltzmann transport (28 atoms, 8 bands, 517 irreducible k-points): 14 s on 4 vCPUs (AMD EPYC).", "Together these used 79 vCPU-minutes."]}}